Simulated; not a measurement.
{"material": "ZrSi", "space_group": "Pnma (62)", "method": "Plane-wave PAW DFT in our DFT code, on a perfect, fully ordered crystal, which may really be disordered, or stable only at another pressure or temperature. The main method, r²SCAN, relaxed it at 0 K within its space group, and searched its primitive cell for a lower electronic or magnetic state. Its Fermi surface is in r²SCAN, PBEsol, LAK (the meta-GGA of Lebeda, Aschebrock and Kümmel), HSE06 and r²SCAN with spin–orbit coupling, all from that structure and any moments, with no further search. Spin–orbit coupling is left out unless it's named. The interpolated bands were cut into sheets at a row of energies, for a thermal mean at 295 K, and Chambers's formula was summed over the electrons' semiclassical orbits on them, without magnetic breakdown. Except in any section on phonons, the scattering isn't calculated. Every state is assumed to have either the same mean free path λ or the same relaxation time, whose size then cancels from the weak-field Hall coefficient.", "definitions": "The Hall tensor R is that of E = (R B) × J, and is negative for electrons. Its mean is a third of its trace. The Hall density is 1/|eR|, from that mean, and counts the carriers only for a single round pocket. ρλ is the resistivity times an equal path, and its mean is that of the mean conductivity. The Hall mobility is the size of the mean R over the mean resistivity, so in an anisotropic metal it mixes directions. It's left out where the anisotropy is extreme, or puts it above the mobility for every choice of axes. The ballistic conductance is per area of the named plane. x lies along a, y in the plane of a and b, and z at right angles to both.", "tests": "Our tests, as shares of a Hall tensor's largest component (or of 0.5e-10 m³/C, if that is more), for assumed scattering: in the main method, finer meshes and sheets moved about 4,000 metals' tensors at 0 K by a median 0.3%, about one in 100 by over 10%, and the worst by 56%. Our own sum over the triangles stands in for the orbits where the usual sheets failed, where ρλ differs over tenfold between directions, or where the tensors at 0 and 295 K lie very far apart. In PBEsol, VASP with BoltzTraP2 repeated 131 cells of up to 8 atoms within a median 2.5% for equal paths and 5% for equal times, though a tenth were over about 20% off, and the worst 73%. The finer settings moved the mean transverse magnetoresistance at 100 T nm by a median 0.3% of itself and up to 20%, where it's over 0.001%. HSE06's k-mesh is twice as coarse as the others', and neither it nor the phonons' meshes were tested.", "lab_check": "Our Hall coefficients missed their lab check, which was fixed beforehand for equal paths. In 15 nonmagnetic compounds at room temperature, two of them silicides and none an aluminide, the main method's differed from the measured ones by a median 59%, with one sign wrong, and 5 of 14 elements' signs were wrong too. For equal times the compounds' differed by 57%, with no sign wrong. With the phonons' own scattering they differed by 39%, with no sign wrong, in the 14 that gave a value. Most of the measurements are of films or were read off figures, and three doubtful ones were left out. Other studies of three of our worst misses, which we looked for only afterwards, differ from those used by up to tenfold and lie nearer to ours, so these figures may overstate our errors up to twofold.", "series": ["The Si–Zr system: Hall coefficients", "Crystals in Pnma with 4 Si and 4 X in the primitive cell: Hall coefficients", "Crystals in Pnma with 4 Zr and 4 X in the primitive cell: Hall coefficients"], "doubts": ["Some of these results are doubtful; see the notes after them."], "with_the_phonons'_scattering": {"method": "The linearised Boltzmann equation was solved at 295 K, at each functional's own 0 K lattice and without spin–orbit coupling, with harmonic phonons and their couplings from density-functional perturbation theory. It leaves out thermal expansion, anharmonicity, defects and all other scattering. The mean free path is ρλ over the resistivity, averaged over three axes.", "by_method": {"r²SCAN": {"Hall_coefficient_1e-10_m3_C": {"field along a": -14.0, "field along b": -28.9, "field along c": -6.58, "mean": -16.5}, "resistivity_uohm_cm": {"along a": 19.6, "along b": 20.1, "along c": 18.7, "mean": 19.4}, "mean_free_path_nm": 15.9, "Hall_mobility_cm2_V_s": 85.0, "cell_lengths_A": [7.008, 3.793, 5.316]}}, "the_resistivity's_lab_check": "This method missed its lab check. At room temperature the main method differed from the measured phonon-limited resistivities of 10 compounds by a factor of 1.6 on average (7 too low). Studies of one compound can differ by 70%. It differed from 16 less certain values, most of which include defects' resistance, by a factor of 1.9 on average (15 too low)."}, "Hall_coefficient_at_295_K_for_assumed_scattering_1e-10_m3_C": {"r²SCAN": {"equal_mean_free_paths": {"field along a": -6.08, "field along b": -21.6, "field along c": 0.614, "mean": -9.03}, "equal_relaxation_times": {"field along a": -13.1, "field along b": -26.7, "field along c": -8.99, "mean": -16.3}}, "PBEsol": {"equal_mean_free_paths": {"field along a": -6.79, "field along b": -18.5, "field along c": -1.16, "mean": -8.82}, "equal_relaxation_times": {"field along a": -13.3, "field along b": -23.9, "field along c": -10.7, "mean": -16.0}}, "LAK": {"equal_mean_free_paths": {"field along a": -6.42, "field along b": -22.3, "field along c": 0.335, "mean": -9.48}, "equal_relaxation_times": {"field along a": -13.5, "field along b": -27.5, "field along c": -9.44, "mean": -16.8}}, "HSE06": {"equal_mean_free_paths": {"field along a": -5.91, "field along b": -25.1, "field along c": -1.11, "mean": -10.7}, "equal_relaxation_times": {"field along a": -13.9, "field along b": -30.4, "field along c": -10.2, "mean": -18.2}}, "r²SCAN with spin–orbit coupling": {"equal_mean_free_paths": {"field along a": -7.82, "field along b": -21.5, "field along c": 0.608, "mean": -9.59}, "equal_relaxation_times": {"field along a": -16.0, "field along b": -28.6, "field along c": -9.1, "mean": -17.9}}}, "its_mean_for_equal_paths": {"sign": "All 5 methods with a value have it negative, though they share that assumption.", "range_across_methods_1e-10_m3_C": 1.88, "as_percent_of_their_mean_size": 20.0}, "from_that_mean": {"r²SCAN": {"sign": "as of electrons", "Hall_density_1e22_per_cm3": 0.691, "Hall_density_per_atom": 0.122, "Hall_mobility_for_each_nm_of_path_cm2_V_s": 2.92}, "PBEsol": {"sign": "as of electrons", "Hall_density_1e22_per_cm3": 0.708, "Hall_density_per_atom": 0.125, "Hall_mobility_for_each_nm_of_path_cm2_V_s": 2.97}, "LAK": {"sign": "as of electrons", "Hall_density_1e22_per_cm3": 0.659, "Hall_density_per_atom": 0.116, "Hall_mobility_for_each_nm_of_path_cm2_V_s": 3.01}, "HSE06": {"sign": "as of electrons", "Hall_density_1e22_per_cm3": 0.583, "Hall_density_per_atom": 0.103, "Hall_mobility_for_each_nm_of_path_cm2_V_s": 3.26}, "r²SCAN with spin–orbit coupling": {"sign": "as of electrons", "Hall_density_1e22_per_cm3": 0.651, "Hall_density_per_atom": 0.115, "Hall_mobility_for_each_nm_of_path_cm2_V_s": 3.0}}, "by_band_in_r²SCAN_for_equal_paths": {"about": "The bands near the Fermi level, upwards in energy, but for those with next to no part. Two that a screw axis sticks together on a face of the zone count as one.", "bands": [{"percent_of_the_conductivity": 41.7, "part_of_the_mean_Hall_coefficient_1e-10_m3_C": 14.7}, {"percent_of_the_conductivity": 58.3, "part_of_the_mean_Hall_coefficient_1e-10_m3_C": -23.7}]}, "magnetoresistance": {"about": "The rise of the resistivity in a field, in % and to no finer than 0.001, for equal paths. It depends only on the field times the path. A mean is over fields and currents along x, y and z. These values have no lab check.", "transverse_mean": {"r²SCAN": {"100 T nm": 4.1, "1000 T nm": 120.0}, "PBEsol": {"100 T nm": 3.8, "1000 T nm": 120.0}, "LAK": {"100 T nm": 4.2, "1000 T nm": 130.0}, "HSE06": {"100 T nm": 4.5, "1000 T nm": 130.0}, "r²SCAN with spin–orbit coupling": {"100 T nm": 4.1, "1000 T nm": 130.0}}, "longitudinal_mean": {"r²SCAN": {"100 T nm": 1.8, "1000 T nm": 35.0}, "PBEsol": {"100 T nm": 1.7, "1000 T nm": 34.0}, "LAK": {"100 T nm": 1.9, "1000 T nm": 36.0}, "HSE06": {"100 T nm": 2.1, "1000 T nm": 38.0}, "r²SCAN with spin–orbit coupling": {"100 T nm": 1.5, "1000 T nm": 30.0}}, "in_r²SCAN_at_100_T_nm": {"field along x": {"current along x": 1.9, "current along y": 3.2, "current along z": 4.9}, "field along y": {"current along x": 2.7, "current along y": 1.8, "current along z": 4.4}, "field along z": {"current along x": 4.4, "current along y": 4.9, "current along z": 1.8}}}, "Fermi_surface": {"r²SCAN": {"rho_lambda_1e-16_ohm_m2": {"along a": 30.7, "along b": 30.2, "along c": 31.9, "mean": 30.9}, "mean_speed_1e5_m_s": 5.18, "ballistic_conductance_1e15_S_m2": {"(001)": 0.23, "(100)": 0.243, "(010)": 0.247, "(110)": 0.243, "(101)": 0.242, "(011)": 0.247, "(111)": 0.244}}, "PBEsol": {"rho_lambda_1e-16_ohm_m2": {"along a": 28.9, "along b": 30.4, "along c": 29.7, "mean": 29.7}, "mean_speed_1e5_m_s": 4.82, "ballistic_conductance_1e15_S_m2": {"(001)": 0.244, "(100)": 0.256, "(010)": 0.252, "(110)": 0.249, "(101)": 0.258, "(011)": 0.254, "(111)": 0.251}}, "LAK": {"rho_lambda_1e-16_ohm_m2": {"along a": 31.3, "along b": 30.2, "along c": 33.0, "mean": 31.5}, "mean_speed_1e5_m_s": 5.3, "ballistic_conductance_1e15_S_m2": {"(001)": 0.224, "(100)": 0.239, "(010)": 0.246, "(110)": 0.241, "(101)": 0.236, "(011)": 0.244, "(111)": 0.24}}, "HSE06": {"rho_lambda_1e-16_ohm_m2": {"along a": 33.1, "along b": 31.6, "along c": 34.0, "mean": 32.9}, "mean_speed_1e5_m_s": 5.94, "ballistic_conductance_1e15_S_m2": {"(001)": 0.216, "(100)": 0.226, "(010)": 0.235, "(110)": 0.23, "(101)": 0.226, "(011)": 0.234, "(111)": 0.231}}, "r²SCAN with spin–orbit coupling": {"rho_lambda_1e-16_ohm_m2": {"along a": 31.5, "along b": 30.9, "along c": 33.5, "mean": 32.0}, "mean_speed_1e5_m_s": 5.07, "ballistic_conductance_1e15_S_m2": {"(001)": 0.22, "(100)": 0.236, "(010)": 0.241, "(110)": 0.237, "(101)": 0.233, "(011)": 0.239, "(111)": 0.236}}}, "at_0_K": {"Hall_coefficient_1e-10_m3_C": {"r²SCAN": {"equal_mean_free_paths": {"field along a": -5.05, "field along b": -21.8, "field along c": 0.0, "mean": -8.96}, "equal_relaxation_times": {"field along a": -12.6, "field along b": -27.1, "field along c": -9.67, "mean": -16.5}}}, "largest_change_of_a_component_with_finer_meshes_and_sheets_in_r²SCAN": {"equal_mean_free_paths": {"1e-10_m3_C": 0.024, "percent_of_the_largest_component": 0.1}, "equal_relaxation_times": {"1e-10_m3_C": 0.031, "percent_of_the_largest_component": 0.1}}}, "copper_calculated_likewise": {"Hall_coefficient_at_295_K_1e-10_m3_C": {"with_the_phonons'_scattering": {"r²SCAN": -0.399, "PBEsol": -0.389, "RPBE": -0.477}, "equal_mean_free_paths": {"r²SCAN": -0.357, "PBEsol": -0.358, "LAK": -0.35, "HSE06": -0.375}, "equal_relaxation_times": {"r²SCAN": -0.452, "PBEsol": -0.453, "LAK": -0.444, "HSE06": -0.472}}, "transverse_magnetoresistance_at_100_T_nm_percent": {"r²SCAN": 0.027, "PBEsol": 0.027, "LAK": 0.027, "HSE06": 0.028}}, "structure_in_r²SCAN": {"conventional_cell": {"lengths_A": [7.0077, 3.7928, 5.3163], "angles_deg": [90.0, 90.0, 90.0]}, "primitive_vectors_A": [[7.0077, 0.0, 0.0], [0.0, 3.7928, 0.0], [0.0, 0.0, 5.3163]], "fractional_sites": [["Zr", 0.1758, 0.25, 0.125], ["Zr", 0.3242, 0.75, 0.625], ["Zr", 0.8242, 0.75, 0.875], ["Zr", 0.6758, 0.25, 0.375], ["Si", 0.0425, 0.25, 0.637], ["Si", 0.4575, 0.75, 0.137], ["Si", 0.9575, 0.75, 0.363], ["Si", 0.5425, 0.25, 0.863]]}, "notes_on_the_results": {"doubts": ["For a field along at least one axis, the Hall coefficient's sign depends on the scattering.", "In r²SCAN its bands' parts of the mean Hall coefficient for equal paths nearly cancel, so unequal scattering could change even its sign."]}, "run_times": ["r²SCAN relaxation of the crystal, with a search for lower electronic states, in our DFT code (8 atoms): 60 s on 32 vCPUs (AMD EPYC).", "r²SCAN Fermi sheets at 295 K, with their orbits in a magnetic field, in our DFT code (8 atoms): 382 s on 16 vCPUs (AMD EPYC 9755).", "r²SCAN Fermi sheets at 0 K, with their orbits in a magnetic field, in our DFT code, 2 runs (8 atoms): 62 to 76 s each on 16 vCPUs (AMD EPYC 9755, Intel Xeon).", "PBEsol Fermi sheets at 295 K, with their orbits in a magnetic field, in our DFT code (8 atoms): 80 s on 16 vCPUs (AMD EPYC 9R45).", "LAK Fermi sheets at 295 K, with their orbits in a magnetic field, in our DFT code (8 atoms): 92 s on 16 vCPUs (AMD EPYC 9R45).", "HSE06 Fermi sheets at 295 K, with their orbits in a magnetic field, in our DFT code (8 atoms): 197 s on 16 vCPUs (AMD EPYC 9755).", "r²SCAN with spin–orbit coupling Fermi sheets at 295 K, with their orbits in a magnetic field, in our DFT code (8 atoms): 104 s on 16 vCPUs (AMD EPYC 9R45).", "r²SCAN phonons and their Hall coefficient, in our DFT code (8 atoms): 4,084 s on 32 vCPUs (Intel Xeon)."]}